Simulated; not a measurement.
{"formula": "TiNiRhGa", "space_group": "I-4m2", "property": "electric field gradients and quadrupole couplings", "method": {"name": "r²SCAN", "program": "our DFT code", "known_error": "In our tests on 74 crystals, 83 quadrupole couplings of various elements lay typically 10% from the measured ones, and within 25% four times in five, though small ones can be far off."}, "notes": ["The gradients are for atoms at rest. Vzz is the tensor's principal value of largest size. A coupling is the size of eQVzz/h, for the isotope's tabulated quadrupole moment Q (Stone, IAEA, INDC(NDS)-0833, 2021).", "The gradient at Ni is less sure than the known error says. In our repeats of gradients over 0.3 × 10²¹ V/m² that passed our other checks, our DFT code's and VASP's sizes differed by over a quarter at 17 of 48 sites of Ni and 12 of 44 of Ir, against 4% of all others."], "caution": "Some of these results are doubtful; see the notes after them.", "values": {"sites": {"Ti": {"Vzz_1e21_V_per_m2": -0.24, "asymmetry": 0.0, "isotope": "49Ti", "quadrupole_coupling_size_MHz": 1.42, "highest_NQR_line_MHz": 0.305}, "Ni": {"Vzz_1e21_V_per_m2": -3.52, "asymmetry": 0.0, "isotope": "61Ni", "quadrupole_coupling_size_MHz": 13.8, "highest_NQR_line_MHz": 6.9}, "Rh": {"Vzz_1e21_V_per_m2": -3.44, "asymmetry": 0.0}, "Ga": {"Vzz_1e21_V_per_m2": 1.35, "asymmetry": 0.0, "Vzz_axis": "along c", "isotope": "69Ga", "quadrupole_coupling_size_MHz": 5.59, "highest_NQR_line_MHz": 2.8}}}, "structure": {"cell": {"a": 3.884, "c": 7.041}, "sites": [["Ti", "2a", 0, 0, 0], ["Ni", "2c", 0, 0.5, 0.25], ["Rh", "2d", 0, 0.5, 0.75], ["Ga", "2b", 0, 0, 0.5]], "relaxed_in": "r²SCAN", "starting_structure": "a calculated one from the Alexandria database"}, "ground_state": {"method": "r²SCAN", "program": "our DFT code", "energy_above_hull_meV_per_atom": 33, "magnetic_order": "none"}, "notes_on_the_results": {"notes": ["By Löwdin's projections, Ga's p orbital along the axis of Vzz holds 0.92 electrons, and the two across it 0.91 each on average. These counts move charge from anions to cations, so they compare only between sites with like neighbours, and to about 0.03 electron. In our tests an imbalance of under 0.2 electron followed the gradient poorly.", "At Ti, Ni and Rh, a coarser mesh of k-points may change the gradient by up to a quarter, or by 0.04 × 10²¹ V/m² where it is small."]}, "run_times": {"this_property": ["Our DFT code, r²SCAN single point with electric field gradients (4 atoms, 21,296 k-points): 33 s on 16 vCPUs (AMD EPYC).", "Our DFT code, r²SCAN single point with electric field gradients (4 atoms, 7,776 k-points): 52 s on 4 vCPUs (AMD EPYC).", "Our DFT code, r²SCAN single point (4 atoms, 3,888 k-points): 20 s on 4 vCPUs (AMD EPYC).", "Together these used 14 vCPU-minutes."]}}